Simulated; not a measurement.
{"formula": "In2O3", "space_group": "Ia-3", "property": "point defect", "of": {"defect": "interstitial Si"}, "method": {"name": "HSE06 supercell at one k-point, with the atoms relaxed from where r²SCAN left them after a search in PBEsol, and corrected for its size, with r²SCAN's changes of energy in a larger supercell of 160 atoms", "program": "VASP 6.6.1, with our DFT code for the band gap and the permittivities, and pydefect 0.10.1 for the correction", "known_error": "This sort of defect wasn't checked systematically, but donors' levels deeper than 0.1 eV were 0.3 eV from measured ones on average, and anion vacancies' 0.5 eV; those tests had no larger supercell and no relaxation in the hybrid. This method failed a later check on impurities of many sorts, though it would have passed without the cases in Ge. It missed 11 of 52 measured levels, and we allowed at most a fifth. With each missed one put at a band edge, it was off by 17% of the gap on average, and a guess of mid-gap by 24%. That leaves out 54 more, which it hadn't settled or hadn't been run for. Of the 33 in hosts other than Ge it missed 2, and was off by 9%, against that guess's 24%."}, "notes": ["Only its likeliest places were calculated, so a lower one may have been missed. Only the nearest neighbours are listed, so longer bonds may be left out.", "The remaining notes are on the crystal's structure and ground state.", "The gap of an oxide of Zn, Cd, In or tetravalent Sn in r²SCAN is often half the real one."], "caution": "Some of these results are doubtful; see the notes after them.", "structure": {"cell": {"a": 10.158}, "sites": [["In", "8a", 0, 0, 0], ["In", "24d", 0.2839, 0, 0.25], ["O", "48e", 0.0954, 0.1402, 0.6321]], "relaxed_in": "r²SCAN", "starting_structure": "a measured one from the Crystallography Open Database"}, "values": {"host_band_gap_eV": 2.6, "stable_charges": null, "transition_levels": [{"charges": "+4/+3", "above_valence_band_eV": null, "below_conduction_band_eV": null}, {"charges": "+3/+2", "above_valence_band_eV": null, "below_conduction_band_eV": null}, {"charges": "+2/+1", "above_valence_band_eV": null, "below_conduction_band_eV": null}, {"charges": "+1/0", "above_valence_band_eV": null, "below_conduction_band_eV": null}]}, "ground_state": {"method": "r²SCAN", "program": "our DFT code", "energy_above_hull_meV_per_atom": 0, "magnetic_order": "none"}, "notes_on_the_results": {"notes": ["Charges from +4 to 0 were calculated, in a supercell of 80 atoms whose images lie 10.2 Å apart. There, at one mean-value k-point, away from Γ, VASP relaxed 21 defect structures with PBEsol, and then, with r²SCAN, the best at each charge that the defect held. A relaxation stops, often at its first step in the second functional, once it is predicted to gain under 4 meV more in the first or 8 meV in the second, and that gain is counted. One that runs out of steps may have up to 50 meV left. The size correction (after Kumagai and Oba) uses a static permittivity of 10.5.", "VASP then relaxed the perfect cell and four of the defect's structures in HSE06, on the same lattice. The perfect cell's atoms hardly moved. The valence-band top is the perfect cell's highest level, moved by r²SCAN's step from its k-point to the true top, and the gap of 2.6 eV is HSE06's by our DFT code.", "With r²SCAN, VASP also relaxed the states that are stable or nearly so in a larger supercell, of 160 atoms whose images lie 14.4 Å apart, and corrected them likewise. That changed their energies by −0.01 eV at +4. HSE06 wasn't run in that cell, and its energies at those charges are given the same changes.", "As the Fermi level rises through the gap, the defect's charge seems to go from +4 to +3, then +2, then +1, then 0. (+4/+3) isn't settled: at a charge of +3, no state was found that holds its electron, but with a calculated band mass of 0.21 free-electron masses that would be bound too tightly for a hydrogen-like model. (+3/+2) isn't settled: at a charge of +3, no state was found that holds its electron, but with a calculated band mass of 0.21 free-electron masses that would be bound too tightly for a hydrogen-like model. (+2/+1) isn't settled: at a charge of +2, a further electron may well be held like the one before it, but this method can't show by how much. (+1/0) isn't settled: at a charge of +1, a further electron may well be held like the one before it, but this method can't show by how much. It isn't known whether the defect can turn negative.", "Counting from the valence-band top, the study from r²SCAN's energies, in the same gap, has (+4/+3) not settled; (+3/+2) not settled; (+2/+1) not settled; (+1/0) not settled. Not all of that study's levels are settled.", "At a charge of +4, it has 4 O at 1.62 to 1.65 Å, and 2 O atoms have moved 0.7 Å towards it.", "In HSE06 some of the charge is in a band at a charge of +3, so that state is left out.", "The defect's own relaxation in HSE06 gained 0.03 eV at +4, 0.04 eV at +1 and 0.08 eV at 0.", "These further numbers aren't settled. A state at a charge of +3 isn't counted, since some of the charge is in a band. If it is counted, then by HSE06's own states, at +4, +3, +1 and 0, (+4/+3) lies 0.35 eV below the conduction-band bottom, and (+1/0) lies 0.68 eV inside the conduction band. The energy of so spread an electron depends on the cell. At its one k-point, the perfect crystal's lowest empty level lies 0.94 eV above the conduction-band bottom, and the electron gains up to 0.12 eV by exchange with itself.", "HSE06 often makes so wide a gap too narrow, by a few tenths of an eV or, in the widest, by over 2 eV, so levels may lie further from one edge or both than is given, and one just inside the true gap may be missed.", "This defect has settled charges or levels only in r²SCAN, so no other functional confirms them.", "Across a series of dopants between the atoms in this crystal, r²SCAN and HSE06 agree on the trend of the levels that both give as values. Among 5 dopants, 11 pairs of those levels have the same charges and lie at least 5% of the gap apart in some functional, and both put 11 of these pairs in the same order. That leaves out any level that one of them doesn't settle, on which they may agree less. On whether a dopant can turn positive, negative, both or neither anywhere in the gap, they agree for 7 of the 7 whose stable charges both give. DD-RSH-CAM has too few of those levels to be compared."]}, "run_times": {"this_property": ["Our DFT code, r²SCAN single point (40 atoms, 3×3×3 k-mesh): 7 s on 4 vCPUs (AMD EPYC).", "Our DFT code, HSE06 single point with band energies (40 atoms, 3×3×3 k-mesh, bands at 4 k-points): 1.7 min on 32 vCPUs (AMD EPYC).", "Our DFT code, r²SCAN single point with band energies (40 atoms, 32 k-points, bands at 4 k-points): 18 s on 4 vCPUs (AMD EPYC).", "Our DFT code, r²SCAN DFPT Γ-point phonons, permittivity and Born charges with their ground state (40 atoms, 3×3×3 k-mesh, further k-points of its own for the field's response): 2.6 min on 16 vCPUs (AMD EPYC).", "pydefect, finite-size charge corrections, 23 runs: 2 to 4 s each on 4 vCPUs, summing to 49 s.", "Its runs, timed or not, include those on the perfect crystal, and the semilocal search for the defect's structures."]}}